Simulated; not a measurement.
{"material": "amorphous SiO₂/largely crystalline HfO₂ with an oxide layer of 75% Pm and 25% Sn", "family": "dipole layers between amorphous silica and largely crystalline hafnia", "design": {"dopant": "Sn", "codopant": "Pm", "share": 75}, "added_cations_1e14_per_cm2": {"Pm": 5.44, "Sn": 1.81}, "method": "Learned potentials made this structure. NEP89 quenched the two films, and PET-MAD relaxed them, and then, with every mass set to 25 u, melted the middle of the stack at 5000 K, held it at 3200 K for 4.5 ps, cooled it to 1400 K in 9 ps and then to 100 K, and relaxed it. r²SCAN in our DFT code at 500 eV (PAW, Γ point, dipole correction) then relaxed it for up to 12 steps, towards 0.12 eV/Å. Atoms tagged 0 stayed where the potentials put them, and those tagged 2 moved as one body. The undoped stacks' and crystalline oxides' values were calculated beforehand in our DFT code, with the same PAW files. A threshold shift is the vacuum step of a blank, which is the same stack with a layer of HfO₂, less this stack's. The learned potential is poor for open 4f shells, so it melted La in place of Pm, and only the DFT relaxation tells the two apart. There Pm is trivalent, with its 4f electrons held in the core, so their levels are left out of the gap.", "check_against_measurements": "This method missed its check: for six elements, differences between mean shifts were 0.32 V off, where 0.25 was allowed and predicting no change gives 0.44. That supports a large change's direction, and not its size. The other quantities are unchecked. No measured shift was compared for Pm. No measured shift was compared for Sn.", "limits": "There is no silicon channel, gate metal or fixed charge, and the layer was put at the interface by hand. The potentials have no explicit long-range electrostatics. PET-MAD's energies favour large dipoles more than r²SCAN's do, so it probably exaggerates differences between layers. The slab's free faces can set its gap. The melt's height is fixed by an assumed volume for each oxide, which the added thickness mostly repeats.", "note": "This is one small glass. Its step scatters from glass to glass by 0.6 to 1.2 V, depending on the layer, so only the mean of many is a prediction. A state's shares are as our DFT code divides it among the atoms, and another division would give other shares.", "caution": "Some of these results are doubtful; see the notes after them.", "zero_of_the_shifts": "The blank only adds HfO₂ to HfO₂, which should shift nothing, yet its vacuum step lies 0.26 ± 0.05 V from that of the stack with no layer, for an unknown cause. So the zero of these shifts is unsure by about that much, and those from the blank were mostly more negative than the measured ones.", "threshold_shift_of_all_cells_V": {"mean": -0.425, "standard_error": 0.08, "cells": 123, "mean_from_the_stack_with_no_layer": -0.168}, "r2SCAN": {"vacuum_step_hafnia_less_silica_eV": -3.457, "slab_gap_eV": 1.954, "highest_filled_state_shares": {"O": 0.95, "Si": 0.04, "Hf": 0.0, "Pm": 0.0, "Sn": 0.0}, "lowest_empty_state_shares": {"O": 0.41, "Si": 0.0, "Hf": 0.59, "Pm": 0.0, "Sn": 0.0}, "threshold_shift_V": 2.167, "largest_force_left_eV_per_angstrom": 1.456, "dopants": {"Pm": {"effective_coordination_number": 5.5, "oxygen_bond_angstrom": 2.373, "share_of_its_oxygens_on_Si": 0.55, "share_of_its_oxygens_on_Hf": 0.45}, "Sn": {"effective_coordination_number": 4.32, "oxygen_bond_angstrom": 1.983, "share_of_its_oxygens_on_Si": 0.5, "share_of_its_oxygens_on_Hf": 0.38}}, "Si_O_Si_bridges": 39, "oxygens_on_one_Si": 18, "O_O_bonds": 0}, "structure_from_the_learned_potentials": {"cell_angstrom": [10.5, 10.5, 29.0], "elements": "O O O Si O Si Si Si Si O O O Si O O Si O O Si O Si O O Si O Si O Si O Si O O O O O Si O O Si O Si O O O O O O Si O O O O O O O Si O Si Si Si Si O Si O O O O O Si O O O O Hf O Hf Hf O O O O O O O O O Hf Hf O O O Hf O Hf O O O O Hf O Hf O O O Hf O Hf Hf O O O O Hf Hf Hf O Hf Hf O Hf O O O Hf Hf Hf O O O Hf O Hf O O O O O O O O Hf O O O Pm O O O Pm Sn Pm O O O Pm O O O O Sn O O Pm O Pm", "tags": "101001111001011111000011000010001111110101010010000100011110101101010100221221221222211121211122222122112111212212211112111122121221112121111222111111111111111111111", "positions_angstrom": [[2.118, 4.885, 10.293], [8.64, 5.703, 7.342], [1.932, 9.683, 8.933], [5.654, 4.928, 6.532], [6.681, 10.021, 8.641], [5.892, 0.898, 8.9], [3.294, 4.833, 13.491], [8.968, 6.685, 17.063], [1.216, 4.595, 8.898], [6.353, 4.644, 7.978], [8.553, 8.902, 7.223], [0.038, 5.699, 11.581], [1.719, 0.686, 8.323], [8.134, 10.246, 12.046], [6.773, 7.675, 13.232], [7.898, 0.309, 13.598], [6.712, 1.974, 9.749], [9.137, 10.122, 14.415], [2.967, 1.622, 5.754], [2.766, 3.223, 5.442], [8.082, 9.222, 8.721], [2.188, 3.916, 7.811], [8.096, 7.944, 9.695], [1.564, 6.106, 11.296], [8.873, 7.211, 5.194], [7.969, 4.474, 8.188], [9.904, 9.843, 5.182], [2.728, 4.519, 6.396], [9.277, 5.338, 16.314], [0.227, 0.651, 5.724], [0.451, 7.987, 6.564], [4.494, 1.259, 5.26], [2.599, 3.385, 13.216], [9.044, 10.337, 9.518], [4.85, 5.067, 12.974], [2.626, 8.269, 9.216], [1.593, 1.637, 9.584], [5.444, 9.511, 11.807], [8.563, 2.838, 5.801], [2.468, 5.993, 12.677], [8.208, 5.837, 5.771], [8.841, 2.124, 11.012], [2.876, 1.287, 7.348], [3.238, 1.784, 15.723], [8.455, 3.114, 7.414], [5.592, 3.574, 5.666], [2.898, 9.703, 18.154], [9.53, 8.482, 6.01], [0.432, 0.506, 7.339], [6.58, 5.996, 5.724], [1.726, 0.815, 5.061], [1.831, 7.486, 10.434], [4.114, 5.325, 6.658], [0.811, 6.047, 8.35], [7.326, 1.817, 5.385], [5.766, 8.939, 13.269], [4.591, 0.563, 9.807], [7.524, 3.016, 10.62], [4.228, 9.823, 10.794], [1.43, 6.865, 7.098], [9.123, 0.492, 10.978], [1.761, 5.754, 5.947], [6.114, 4.013, 13.272], [10.454, 3.77, 9.311], [8.563, 4.352, 5.115], [2.926, 10.108, 11.693], [5.712, 1.647, 7.499], [4.096, 8.513, 9.837], [5.797, 2.002, 5.928], [0.11, 8.197, 12.604], [2.737, 7.598, 7.728], [9.898, 2.016, 5.42], [8.248, 3.092, 22.125], [9.722, 10.091, 23.51], [5.444, 3.032, 14.366], [9.724, 3.091, 23.51], [1.885, 8.341, 22.407], [8.1, 9.915, 18.369], [0.518, 4.839, 23.877], [2.998, 6.591, 22.122], [8.142, 3.161, 18.393], [5.719, 6.593, 21.928], [8.577, 1.342, 23.938], [3.326, 4.841, 23.936], [8.246, 6.594, 22.126], [5.943, 4.703, 16.784], [3.831, 3.251, 19.79], [6.461, 8.526, 18.614], [0.517, 8.342, 23.88], [7.806, 6.519, 18.319], [5.718, 10.092, 21.929], [3.829, 9.992, 19.869], [0.661, 3.063, 16.162], [9.182, 6.576, 20.028], [0.471, 3.09, 21.922], [5.766, 1.341, 23.885], [3.0, 3.092, 22.122], [8.577, 8.344, 23.939], [4.472, 3.09, 23.512], [3.163, 1.372, 20.231], [7.135, 1.343, 22.414], [3.324, 1.342, 23.935], [0.351, 9.541, 17.145], [1.701, 0.221, 14.242], [7.137, 4.842, 22.412], [4.87, 8.088, 19.752], [3.512, 6.563, 19.934], [9.148, 10.186, 20.148], [0.469, 10.09, 21.923], [2.448, 4.795, 20.317], [0.469, 6.592, 21.923], [8.578, 4.844, 23.937], [6.605, 4.586, 18.643], [7.133, 8.343, 22.415], [1.887, 4.84, 22.407], [7.674, 1.299, 20.317], [4.553, 3.206, 16.137], [1.261, 8.433, 18.485], [4.93, 5.205, 19.571], [4.469, 10.091, 23.513], [10.273, 6.892, 18.052], [7.7, 8.248, 20.35], [10.153, 4.766, 19.643], [1.572, 2.212, 14.583], [1.886, 1.342, 22.406], [9.722, 6.592, 23.51], [10.227, 8.47, 19.908], [5.766, 4.841, 23.882], [8.351, 1.216, 16.628], [4.47, 6.59, 23.512], [5.721, 3.091, 21.928], [6.979, 1.357, 18.174], [3.245, 3.511, 17.942], [2.364, 8.41, 20.34], [3.324, 8.341, 23.934], [5.619, 1.547, 16.729], [0.517, 1.342, 23.878], [5.686, 2.816, 19.065], [3.479, 4.949, 15.141], [5.642, 8.202, 16.881], [9.187, 3.038, 20.115], [2.997, 10.092, 22.122], [8.246, 10.092, 22.126], [5.765, 8.341, 23.887], [0.762, 2.892, 11.257], [2.435, 6.764, 18.267], [0.115, 0.486, 11.584], [7.733, 4.913, 20.386], [8.832, 3.235, 15.135], [1.24, 9.725, 12.615], [8.758, 7.218, 11.731], [7.997, 4.35, 9.816], [7.27, 4.891, 13.998], [6.475, 10.158, 14.133], [5.777, 6.545, 15.103], [4.522, 8.54, 14.249], [10.456, 2.717, 13.58], [8.466, 7.979, 16.265], [10.182, 1.337, 19.773], [9.116, 9.91, 16.359], [6.605, 3.495, 11.834], [5.571, 10.37, 18.846], [4.194, 10.198, 16.004], [7.808, 1.867, 13.686], [1.158, 4.668, 17.635]]}, "structure_after_r2SCAN": {"cell_angstrom": [10.5, 10.5, 29.0], "elements": "O O O Si O Si Si Si Si O O O Si O O Si O O Si O Si O O Si O Si O Si O Si O O O O O Si O O Si O Si O O O O O O Si O O O O O O O Si O Si Si Si Si O Si O O O O O Si O O O O Hf O Hf Hf O O O O O O O O O Hf Hf O O O Hf O Hf O O O O Hf O Hf O O O Hf O Hf Hf O O O O Hf Hf Hf O Hf Hf O Hf O O O Hf Hf Hf O O O Hf O Hf O O O O O O O O Hf O O O Pm O O O Pm Sn Pm O O O Pm O O O O Sn O O Pm O Pm", "tags": "101001111001011111000011000010001111110101010010000100011110101101010100221221221222211121211122222122112111212212211112111122121221112121111222111111111111111111111", "positions_angstrom": [[2.231, 4.844, 10.268], [8.64, 5.703, 7.342], [1.899, 9.682, 8.972], [5.654, 4.928, 6.532], [6.681, 10.021, 8.641], [5.935, 0.92, 8.904], [3.647, 4.876, 13.462], [10.034, 6.801, 16.606], [1.251, 4.609, 8.902], [6.353, 4.644, 7.978], [8.553, 8.902, 7.223], [0.252, 5.609, 11.7], [1.719, 0.686, 8.323], [8.223, 10.449, 11.923], [7.16, 7.722, 13.083], [8.234, 0.458, 13.483], [6.869, 1.967, 9.682], [9.481, 10.171, 14.122], [2.967, 1.622, 5.754], [2.766, 3.223, 5.442], [8.082, 9.222, 8.721], [2.188, 3.916, 7.811], [8.181, 7.982, 9.739], [1.752, 6.05, 11.313], [8.873, 7.211, 5.194], [7.969, 4.474, 8.188], [9.904, 9.843, 5.182], [2.728, 4.519, 6.396], [10.314, 5.439, 15.852], [0.227, 0.651, 5.724], [0.451, 7.987, 6.564], [4.494, 1.259, 5.26], [3.077, 3.384, 13.179], [9.088, 10.38, 9.405], [5.216, 5.203, 12.992], [2.644, 8.286, 9.211], [1.679, 1.646, 9.577], [5.538, 9.488, 11.801], [8.563, 2.838, 5.801], [2.753, 5.965, 12.632], [8.208, 5.837, 5.771], [9.045, 2.208, 10.9], [2.876, 1.287, 7.348], [4.0, 1.546, 15.473], [8.455, 3.114, 7.414], [5.592, 3.574, 5.666], [3.872, 9.742, 17.829], [9.53, 8.482, 6.01], [0.432, 0.506, 7.339], [6.58, 5.996, 5.724], [1.726, 0.815, 5.061], [1.926, 7.428, 10.435], [4.114, 5.325, 6.658], [0.811, 6.047, 8.35], [7.326, 1.817, 5.385], [6.129, 8.962, 13.171], [4.671, 0.645, 9.905], [7.687, 3.022, 10.52], [4.275, 9.888, 10.864], [1.43, 6.865, 7.098], [9.24, 0.567, 10.824], [1.761, 5.754, 5.947], [6.49, 4.108, 13.14], [10.502, 3.814, 9.391], [8.563, 4.352, 5.115], [3.029, 10.192, 11.897], [5.712, 1.647, 7.499], [4.084, 8.616, 9.87], [5.797, 2.002, 5.928], [0.262, 8.126, 12.572], [2.737, 7.598, 7.728], [9.898, 2.016, 5.42], [9.458, 3.156, 21.738], [10.932, 10.155, 23.122], [5.815, 3.128, 14.2], [10.934, 3.155, 23.122], [3.094, 8.404, 22.019], [8.983, 10.006, 18.016], [1.728, 4.903, 23.49], [4.208, 6.654, 21.734], [9.08, 3.257, 17.969], [6.928, 6.656, 21.541], [9.786, 1.406, 23.551], [4.535, 4.905, 23.549], [9.456, 6.658, 21.738], [6.696, 4.702, 16.46], [4.798, 3.317, 19.46], [7.5, 8.559, 18.29], [1.727, 8.405, 23.493], [8.87, 6.58, 17.861], [6.927, 10.155, 21.541], [4.853, 10.043, 19.505], [1.415, 3.042, 15.988], [10.233, 6.601, 19.592], [1.681, 3.154, 21.534], [6.976, 1.404, 23.498], [4.21, 3.155, 21.734], [9.787, 8.407, 23.551], [5.681, 3.154, 23.124], [4.13, 1.427, 19.904], [8.345, 1.406, 22.026], [4.534, 1.406, 23.548], [1.104, 9.876, 17.356], [1.448, 0.04, 14.473], [8.346, 4.906, 22.024], [5.904, 8.171, 19.458], [4.551, 6.628, 19.519], [10.258, 10.257, 19.583], [1.678, 10.154, 21.535], [3.509, 4.892, 19.975], [1.679, 6.655, 21.536], [9.788, 4.908, 23.55], [7.566, 4.659, 18.226], [8.343, 8.406, 22.028], [3.097, 4.903, 22.019], [8.743, 1.364, 19.904], [5.29, 3.02, 16.034], [2.251, 8.494, 18.189], [5.956, 5.249, 19.251], [5.678, 10.154, 23.125], [11.352, 6.964, 17.61], [8.75, 8.256, 19.953], [11.225, 4.829, 19.157], [2.198, 2.095, 14.517], [3.096, 1.405, 22.018], [10.932, 6.655, 23.122], [11.26, 8.442, 19.646], [6.976, 4.904, 23.495], [9.392, 1.336, 16.317], [5.679, 6.654, 23.125], [6.931, 3.154, 21.54], [7.986, 1.399, 17.808], [4.04, 3.525, 17.672], [3.4, 8.461, 19.964], [4.534, 8.405, 23.547], [6.573, 1.541, 16.382], [1.727, 1.406, 23.49], [6.613, 2.876, 18.634], [3.753, 5.046, 15.115], [6.652, 8.099, 16.604], [10.237, 3.14, 19.641], [4.206, 10.155, 21.735], [9.456, 10.156, 21.738], [6.975, 8.405, 23.5], [0.946, 2.878, 11.172], [3.492, 6.84, 17.862], [0.228, 0.525, 11.449], [8.796, 4.976, 19.975], [9.556, 3.334, 14.902], [1.195, 9.768, 12.565], [8.983, 7.123, 11.615], [8.066, 4.426, 9.8], [7.718, 4.976, 13.75], [6.827, 10.232, 13.997], [6.225, 6.532, 14.9], [5.03, 8.528, 14.306], [11.042, 2.535, 13.504], [9.711, 8.182, 15.891], [11.242, 1.458, 19.404], [10.29, 10.114, 15.847], [6.781, 3.454, 11.749], [6.498, 10.4, 18.382], [5.246, 10.118, 15.99], [8.218, 2.006, 13.712], [2.197, 4.89, 16.98]]}, "notes_on_the_results": {"known_limit": "Where our DFT code holds a lanthanide's 4f shell in the core, it uses pslibrary's PAW files with an added f projector. That projector was set by agreement with VASP, so a repeat in VASP isn't wholly independent. "}, "run_times": ["melt and quench of 2 cells with the learned potential PET-MAD, 64 runs (165 atoms): 2,199 to 6,314 s each on 4 vCPUs (AMD EPYC, Intel Xeon).", "r²SCAN relaxation in our DFT code, 126 runs (165 atoms): 157 to 1,215 s each on 16 vCPUs (AMD EPYC, Intel Xeon).", "HSE06 single point in our DFT code, 4 runs (165 atoms): 413 to 1,012 s each on 16 vCPUs (AMD EPYC, Intel Xeon)."]}